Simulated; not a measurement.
{"formula": "NaLiCO3", "space_group": "P-62m", "property": "Raman spectrum", "method": {"name": "harmonic modes at Γ, from force constants, Born charges and Raman tensors by perturbation theory in r²SCAN, with Placzek's formula for a powder's areas at 532 nm and 300 K, off resonance", "program": "The DFT code, with our own scripts for the modes, their symmetries and their areas", "known_error": "In our tests on 40 insulators, half of 110 measured Raman lines were met within 1.4%, and nine in ten within 7%; none of those crystals had an imaginary mode at Γ."}, "notes": ["Strongest means of largest area. Widths aren't calculated, and a narrow line may stand taller.", "Only a few kinds of bond are examined in naming a mode's motion, so it may also stretch others.", "Stability away from Γ wasn't calculated.", "The remaining notes are on the crystal's structure and ground state.", "The gap in r²SCAN is typically 20 to 30% too narrow, by our tests."], "caution": "Some of these results are doubtful; see the notes after them.", "structure": {"cell": {"a": 8.305, "c": 3.316}, "sites": [["Na", "3f", 0.3476, 0, 0], ["Li", "3g", 0.7129, 0, 0.5], ["C", "1a", 0, 0, 0], ["C", "2d", "1/3", "2/3", 0.5], ["O", "3f", 0.8452, 0, 0], ["O", "6k", 0.2374, 0.4879, 0.5]], "relaxed_in": "r²SCAN", "starting_structure": "a calculated one from the Open Quantum Materials Database"}, "values": {"lines_allowed_by_symmetry": 22, "strongest_line_cm-1": null, "strongest_line_percent_of_area": null, "strongest_line_efficiency_1e-9_per_cm_per_sr": null, "total_efficiency_1e-9_per_cm_per_sr": null, "lines": [{"frequency_cm-1": 43, "symmetry": "E″", "area_percent_of_strongest": null, "kinetic_energy_and_motion": "O 70%, Na 26%; turns CO₃ groups"}, {"frequency_cm-1": 110, "symmetry": "E″", "area_percent_of_strongest": null, "kinetic_energy_and_motion": "O 83%; turns CO₃ groups"}, {"frequency_cm-1": 152, "symmetry": "A1′", "area_percent_of_strongest": null, "kinetic_energy_and_motion": "Na 85%"}, {"frequency_cm-1": 162, "symmetry": "E′", "area_percent_of_strongest": null, "kinetic_energy_and_motion": "Na 81%"}, {"frequency_cm-1": 171, "symmetry": "E″", "area_percent_of_strongest": null, "kinetic_energy_and_motion": "O 91%; turns CO₃ groups"}, {"frequency_cm-1": 197, "symmetry": "E′", "area_percent_of_strongest": null, "kinetic_energy_and_motion": "O 51%, Na 32%; shifts CO₃ groups"}, {"frequency_cm-1": 208, "symmetry": "A1′", "area_percent_of_strongest": null, "kinetic_energy_and_motion": "O 89%; turns CO₃ groups"}, {"frequency_cm-1": 214, "symmetry": "E′", "area_percent_of_strongest": null, "kinetic_energy_and_motion": "O 71%, C 20%; shifts CO₃ groups"}, {"frequency_cm-1": 215, "symmetry": "E″", "area_percent_of_strongest": null, "kinetic_energy_and_motion": "Na 62%, O 38%"}, {"frequency_cm-1": 232, "symmetry": "E′", "area_percent_of_strongest": null, "kinetic_energy_and_motion": "Na 53%, O 38%"}, {"frequency_cm-1": 360, "symmetry": "E″", "area_percent_of_strongest": null, "kinetic_energy_and_motion": "Li 81%, O 19%"}, {"frequency_cm-1": 398, "symmetry": "E′", "area_percent_of_strongest": null, "kinetic_energy_and_motion": "Li 90%"}, {"frequency_cm-1": 462, "symmetry": "A1′", "area_percent_of_strongest": null, "kinetic_energy_and_motion": "Li 94%"}, {"frequency_cm-1": 502, "symmetry": "E′", "area_percent_of_strongest": null, "kinetic_energy_and_motion": "Li 88%"}, {"frequency_cm-1": 699, "symmetry": "E′", "area_percent_of_strongest": null, "kinetic_energy_and_motion": "O 91%; bends CO₃ groups"}, {"frequency_cm-1": 712, "symmetry": "E′", "area_percent_of_strongest": null, "kinetic_energy_and_motion": "O 91%; bends CO₃ groups"}, {"frequency_cm-1": 731, "symmetry": "E′", "area_percent_of_strongest": null, "kinetic_energy_and_motion": "O 88%; bends CO₃ groups"}, {"frequency_cm-1": 1098, "symmetry": "A1′", "area_percent_of_strongest": null, "kinetic_energy_and_motion": "O 100%; stretches C–O symmetrically"}, {"frequency_cm-1": 1104, "symmetry": "A1′", "area_percent_of_strongest": null, "kinetic_energy_and_motion": "O 100%; stretches C–O symmetrically"}, {"frequency_cm-1": 1442, "symmetry": "E′", "area_percent_of_strongest": null, "kinetic_energy_and_motion": "C 74%, O 26%; stretches C–O antisymmetrically"}, {"frequency_cm-1": 1498, "symmetry": "E′", "area_percent_of_strongest": null, "kinetic_energy_and_motion": "C 72%, O 27%; stretches C–O antisymmetrically"}, {"frequency_cm-1": 1565, "symmetry": "E′", "area_percent_of_strongest": null, "kinetic_energy_and_motion": "C 71%, O 29%; stretches C–O antisymmetrically"}], "optical_modes_by_where_symmetry_allows_them": {"Raman": "5A1′ + 5E″", "infrared": "5A2″", "Raman and infrared": "12E′", "neither Raman nor infrared": "2A1″ + 5A2′"}, "mean_electronic_permittivity": 2.24}, "ground_state": {"method": "r²SCAN", "program": "dft", "energy_above_hull_meV_per_atom": 13, "magnetic_order": "none"}, "notes_on_the_results": {"notes": ["Its lines under 50 cm⁻¹ aren't counted among the strongest, in the shares or in the efficiencies. They lie close to the laser's own line, and their areas go nearly as the inverse square of an unsure frequency. As calculated, and in percent of the strongest line above 50 cm⁻¹, the area is 235 at 43 cm⁻¹.", "By the unsettled areas, the line of largest area above 50 cm⁻¹, at 1104 cm⁻¹ and of symmetry A1′, has an efficiency of 24.5 × 10⁻⁹ per cm and steradian, and 31% of the area of all the transverse lines above 50 cm⁻¹. Together, they have 78.7 × 10⁻⁹ per cm and steradian.", "No strongest line or area counts as a value, since the structure is unstable as calculated.", "In the vibration at 1104 cm⁻¹, with the largest move of an atom taken as 0.1 Å, the first-order changes of length include +0.01 to +0.10 Å for C–O (1.29 Å long), −0.08 to 0.00 Å for Li–O (1.91 to 1.99 Å long, and changing most at 1.91) and −0.04 to 0.00 Å for Na–O (2.39 to 2.50 Å long, and changing most at 2.39).", "For the three strongest lines above 50 cm⁻¹ by the unsettled areas, the sites with at least 15% of the kinetic energy are: O2 (99%) in the A1′ line at 1104 cm⁻¹; O2 (51%) and O1 (40%) in the E″ line at 171 cm⁻¹; O2 (59%) and O1 (24%) in the E″ line at 110 cm⁻¹. An element's sites are numbered in the structure's order.", "An imaginary frequency means that in r²SCAN the crystal would distort along that vibration. Moving the atoms along the vibration at 58i cm⁻¹ would lower the space group to P-6.", "Polar modes are given at their transverse frequencies, with only the Raman area that is scattered within about 15 cm⁻¹ of those. Their longitudinal and oblique waves scatter at other frequencies, up to 1589 cm⁻¹, and are left out of the lines, the total and the shares.", "An imaginary mode, A2′ at 58i cm⁻¹, isn't Raman-active, and so isn't among the lines.", "The remaining notes are on the crystal's structure and ground state.", "The crystal lies 13 meV per atom above another structure of this formula, a measured one (COD 2004377) in space group P1."]}, "run_times": {"this_property": ["r²SCAN DFPT Γ-point phonons, permittivity and Born charges with their ground state (18 atoms, 63 k-points, further k-points of its own for the field's response): 33 s on 16 vCPUs (Intel Xeon).", "r²SCAN DFPT Raman tensors and χ⁽²⁾ with their ground state (18 atoms, 20 k-points, 63-point k-mesh for the density and further k-points of its own for the field's response): 43 s on 16 vCPUs (Intel Xeon).", "Together these used 20 vCPU-minutes."]}}